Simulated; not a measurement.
{"formula": "CoNi4Rh2Ir", "space_group": "P2/m", "property": "electric field gradients and quadrupole couplings", "method": {"name": "r²SCAN", "program": "our DFT code", "known_error": "These runs use our DFT code's usual PAW data, as the ground state did."}, "notes": ["The gradients are for atoms at rest. Vzz is the tensor's principal value of largest size. A coupling is the size of eQVzz/h, for the isotope's tabulated quadrupole moment Q (Stone, IAEA, INDC(NDS)-0833, 2021). A site's number counts its element's sites in the structure's order.", "Spin–orbit coupling is left out, which can move the gradients at and beside Ir. In our tests it moved some heavy elements' by next to nothing, and Bi's in Bi₂Se₃ by over half.", "The gradients are those of the magnetic state, whose order, uneven filling of the orbitals or slight distortion can give a site a gradient or an asymmetry that the structure's symmetry forbids. Where it makes a site's atoms differ, the largest is given. An NQR line leaves out the hyperfine field of that order, which would split it.", "The remaining notes are on the crystal's structure and ground state.", "r²SCAN puts the magnetic metals Cr, Fe and Co too low in energy beside many of their compounds, so one that has been made can seem unstable, most of all where that element is among its competing phases.", "r²SCAN can give a metal moments that are too large, or that the real one lacks, and can choose the wrong order."], "caution": "Some of these results are doubtful; see the notes after them.", "values": {"sites": {"Co": {"Vzz_1e21_V_per_m2": 3.19, "asymmetry": 0.24, "isotope": "59Co", "quadrupole_coupling_size_MHz": 32.4, "highest_NQR_line_MHz": 6.89}, "Ni1": {"Vzz_1e21_V_per_m2": 0.45, "asymmetry": 0.27, "isotope": "61Ni", "quadrupole_coupling_size_MHz": 1.77, "highest_NQR_line_MHz": 0.894}, "Ni2": {"Vzz_1e21_V_per_m2": -0.91, "asymmetry": 0.82, "isotope": "61Ni", "quadrupole_coupling_size_MHz": 3.55, "highest_NQR_line_MHz": 1.96}, "Rh1": {"Vzz_1e21_V_per_m2": -0.74, "asymmetry": 0.88}, "Rh2": {"Vzz_1e21_V_per_m2": null}, "Ir": {"Vzz_1e21_V_per_m2": 4.99, "asymmetry": 0.99, "isotope": "191Ir", "quadrupole_coupling_size_MHz": 98.5, "highest_NQR_line_MHz": 56.7}}}, "structure": {"cell": {"a": 4.468, "b": 2.6, "c": 8.484, "beta": 100.56}, "sites": [["Co", "1a", 0, 0, 0], ["Ni", "2m", 0.2493, 0, 0.7523], ["Ni", "2n", 0.2417, 0.5, 0.2456], ["Rh", "1f", 0, 0.5, 0.5], ["Rh", "1g", 0.5, 0, 0.5], ["Ir", "1e", 0.5, 0.5, 0]], "relaxed_in": "r²SCAN", "starting_structure": "a calculated one from the Alexandria database"}, "ground_state": {"method": "r²SCAN", "program": "our DFT code", "energy_above_hull_meV_per_atom": 52, "magnetic_order": "ferromagnetic"}, "notes_on_the_results": {"notes": ["In 10²¹ V/m², Vzz comes out as −0.41 (asymmetry 0.64) at Rh2. That isn't given as a value, since it changes much with the k-points.", "By Löwdin's projections in our DFT code, Ir's d orbitals hold 8.05 electrons, and dxy + dx²−y² − (dxz + dyz)/2 − dz² is −0.03, with z along the axis of Vzz. These counts move charge from anions to cations, so they compare only between sites with like neighbours, and to about 0.03 electron. A positive imbalance makes Vzz more positive, but uneven p orbitals, which aren't counted, often outweigh it.", "The gradient at Ir is less sure than the known error says.", "The gradient at Ni1 and Ni2 is less sure than the known error says. In our repeats of gradients over 0.3 × 10²¹ V/m² that passed our other checks, our DFT code's and VASP's sizes differed by over a quarter at 17 of 48 sites of Ni, against 4% of the sites of most other elements.", "At Co, Ni1, Ni2 and Rh1, a coarser mesh of k-points may change the gradient by up to a quarter, or by 0.04 × 10²¹ V/m² where it is small.", "Where the asymmetry is near 1, Vzz's sign and axis say little."]}, "run_times": {"this_property": ["Our DFT code, r²SCAN single point with electric field gradients (8 atoms, 4,080 k-points, spin-polarised): 5.9 min on 16 vCPUs (Intel Xeon).", "Our DFT code, r²SCAN single point with electric field gradients on a coarser k-mesh as a check (8 atoms, 1,980 k-points, spin-polarised): 2.4 min on 16 vCPUs (Intel Xeon).", "Our DFT code, r²SCAN single point (8 atoms, 880 k-points, spin-polarised): 51 s on 16 vCPUs (AMD EPYC).", "Together these used 2.4 vCPU-hours."]}}